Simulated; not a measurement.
{"formula": "Tl4PbCdO8", "space_group": "R3m", "property": "optical response and colour of a metal", "method": {"name": "r²SCAN", "program": "dft", "known_error": "In our tests on 21 metals, its reflectance near 633 nm missed the measured one by 4 percentage points in the median, but by 19 to 28 in copper, TiN and AuAl₂, and in an earlier test by 38 in VN."}, "notes": ["The spectrum is that of independent particles, without local fields or spin–orbit coupling. The free electrons' damping isn't calculated, but taken as 0.1 eV. The transitions between bands are smeared by 0.1 eV, and their lifetimes, which would smooth peaks and dips, are left out.", "A reflectance is a flat surface's at normal incidence, and the colour is that of its mirror reflection in daylight. They and ε are means over polarisations. The film is free-standing and has that mean ε, and the sunlight is AM1.5G. The sphere is far smaller than the wavelength, and a value for a range is a mean over photon energy. The dip is the lowest clear local minimum from 390 to 750 nm, and its place is only rough."], "caution": "Some of these results are doubtful; see the notes after them.", "structure": {"cell": {"a": 6.826, "c": 16.681}, "sites": [["Tl", "3a", 0, 0, 0], ["Tl", "9b", 0.1666, 0.8334, 0.4595], ["Pb", "3a", 0, 0, 0.626], ["Cd", "3a", 0, 0, 0.254], ["O", "3a", 0, 0, 0.389], ["O", "3a", 0, 0, 0.8601], ["O", "9b", 0.1444, 0.8556, 0.7106], ["O", "9b", 0.1829, 0.8171, 0.2096]], "relaxed_in": "r²SCAN", "starting_structure": "a calculated one from the Alexandria database"}, "values": {"unscreened_plasma_energy_of_free_electrons_eV": null, "polarisation_of_plasmon_and_onset": "none, as they are those of the mean ε", "lowest_plasmon_eV": null, "interband_onset_eV": 0.34, "reflectance_percent": {"450 nm": 18, "550 nm": 10, "633 nm": 6, "650 nm": 6}, "permittivity_at_633_nm": {"ε1": 2.5, "ε2": 0.82}, "dip_in_reflectance": {"wavelength_nm": 650, "reflectance_percent": 6}, "interband_ε2": {"0.5 eV": 21, "0.75 eV": 28, "1 eV": 13, "1.25 eV": 4.0, "1.5 eV": 1.6, "2 eV": 0.75, "3 eV": 2.1, "5 eV": 4.0}, "colour_CIELAB": {"L*": 37, "a*": 0, "b*": -19, "C*": 19}, "sunlight_absorbed_by_an_opaque_piece_percent": 73, "daylight_through_a_10_nm_film_percent": 93, "width_of_hyperbolic_range_eV": 0.0, "absorption_of_a_small_sphere_in_water_um2_per_um3": {"400 to 700 nm": 3.7, "700 to 1350 nm": 19}, "mean_interband_ε2_from_800_to_2500_nm": 15}, "ground_state": {"method": "r²SCAN", "program": "dft", "energy_above_hull_meV_per_atom": 62, "magnetic_order": "none"}, "notes_on_the_results": {"notes": ["In this method it is a semimetal, whose few free carriers depend on how the Fermi level is smeared. Their plasma energy comes out about 0.3 eV (0.3 across c and 0.2 along c), which is too rough to count as a value, and the plasmon gets none either.", "Up to 8 eV, the mean ε₂ of the transitions between bands has local peaks of 35 at 0.6 eV, 3.2 at 3.4 eV and 5.4 at 6.4 eV. It first reaches 1 at 0.34 eV.", "Between 0.5 and 5 eV, a small sphere of it in water absorbs with its most prominent peak at 1.30 eV, where its cross-section for each volume is 39 μm² per μm³ and ε is −2.2 + 2.4i for the polarisation that absorbs most. The sphere's plasmon needs ε₁ near −3.5 and a small ε₂.", "From 7.32 eV to 7.82 eV, ε₁ is negative for one polarisation and positive for another, and that is the widest of several such stretches. But to count as hyperbolic it has to be larger in size than ε₂ in both, and no such range is 0.05 eV wide. Within that stretch it comes nearest at 7.75 eV, where ε is 0.23 + 2.7i across c and −0.25 + 2.9i along c.", "The remaining notes are on the crystal's structure and ground state.", "The ground state's bands, in r²SCAN, touch or overlap only slightly, and that functional can close a real gap."]}, "run_times": {"this_property": ["r²SCAN single point with independent-particle optics (14 atoms, 7×7×7 k-mesh, 136 bands, k·p interpolation between the k-points): 2.7 min on 4 vCPUs (Intel Xeon)."]}}